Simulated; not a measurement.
{"formula": "K2MgZrMo4O16", "space_group": "C2/m", "property": "Bader charges", "method": {"name": "r²SCAN, with Bader's analysis of the density", "program": "our DFT code", "known_error": "In our tests on over 100 crystals, our DFT code's and VASP's mean charges of an element differed by 0.01 e in the median, and by about 0.3 e at most, in perchlorates, where our DFT code's match a calculation with all the electrons."}, "notes": ["Sites are numbered by element in the order of the structure's list, and are given only where an element's atoms differ by 0.05 e or more.", "A Bader charge is not an oxidation state: in a salt it's usually smaller, and in an alloy it also counts how the atoms share the space.", "Our own script averages the atoms' charges, and gives any maximum of the density on a bond between two like atoms of a non-metal or metalloid to those atoms.", "The remaining notes are on the crystal's structure and ground state.", "In a wide-gap oxide of Ti, V, Nb, Ta, Mo or W, the gap in r²SCAN is typically 0 to 15% below the measured edge of absorption, by our tests."], "structure": {"cell": {"a": 17.466, "b": 5.783, "c": 10.024, "beta": 125.11}, "sites": [["K", "4i", 0.2438, 0, 0.2563], ["Mg", "2a", 0, 0, 0], ["Zr", "2d", 0, 0.5, 0.5], ["Mo", "4i", 0.1299, 0, 0.8015], ["Mo", "4i", 0.3748, 0, 0.7129], ["O", "4i", 0.0891, 0, 0.9241], ["O", "4i", 0.2499, 0, 0.9254], ["O", "4i", 0.2538, 0, 0.5954], ["O", "4i", 0.4133, 0, 0.5774], ["O", "8j", 0.0857, 0.2489, 0.1669], ["O", "8j", 0.0893, 0.2538, 0.6732]], "relaxed_in": "r²SCAN", "starting_structure": "a calculated one from the Materials Project"}, "values": {"mean_charges_e": {"K": 0.89, "Mg": 1.79, "Zr": 2.77, "Mo": 2.74, "O": -1.08}, "charges_of_unlike_sites_e": {"O1": -1.06, "O2": -0.93, "O3": -0.98, "O4": -1.18, "O5": -1.1, "O6": -1.15}, "mean_basin_volumes_Å3": {"K": 19.7, "Mg": 4.7, "Zr": 10.1, "Mo": 11.4, "O": 18.7}}, "ground_state": {"method": "r²SCAN", "program": "our DFT code", "energy_above_hull_meV_per_atom": 1, "magnetic_order": "none"}, "notes_on_the_results": {"notes": ["The basins leave out 4% of the cell, where the density is under 0.001 electrons per bohr³."]}, "run_times": {"this_property": ["Our DFT code, r²SCAN single point with Bader charges (24 atoms, 108 k-points): 25 s on 16 vCPUs (Intel Xeon)."]}}